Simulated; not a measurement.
{"formula": "Sr2RhTaO6", "space_group": "I4/m", "property": "point defect", "of": {"defect": "Ti on Ta's site"}, "method": {"name": "r²SCAN supercell at one k-point, searched from several starting structures in PBEsol, corrected for its size, and set against HSE06's band edges", "program": "VASP 6.6.1, with our DFT code for the band edges and the permittivity, and pydefect 0.10.1 for the correction", "known_error": "Twenty-four acceptors' levels were 0.26 eV from measured ones on average, and mostly too deep, and localised holes were up to 0.8 eV too deep; formation energies were 0.5 eV off for Schottky and Frenkel pairs, nearly all in halides, and a like calculation of neutral oxygen vacancies was 0.8 eV off."}, "notes": ["Charges from +1 to −1 were calculated, in a supercell of 60 atoms whose images lie 9.7 Å apart. There, at one mean-value k-point, away from Γ, VASP relaxed eight defect structures with PBEsol, and then, with r²SCAN, the best at each charge that the defect held. A relaxation stops, often at its first step in the second functional, once it is predicted to gain under 4 meV more in the first or 8 meV in the second, and that gain is counted. One that runs out of steps may have up to 50 meV left. The size correction (after Kumagai and Oba) uses a static permittivity of 18 to 21 by axis.", "Where Ti has a partly filled d or f shell, its levels are less sure, since r²SCAN misplaces such a shell.", "Only the nearest neighbours are listed, so longer bonds may be left out. In such a compound of Rh and Ta, HSE06's gap may be too wide as well as too narrow, and the levels' depths err with it. The edges' error also passes into the formation energies of charged states, and of those with a shallow or localised carrier.", "The remaining notes are on the crystal's structure and ground state.", "In our tests on compounds of Rh, Ir, Pd, Pt or Au with oxygen or a halogen, the gap in r²SCAN was typically 30 to 50% narrower than HSE06's, which may itself be too wide."], "caution": "Some of these results are doubtful; see the notes after them.", "structure": {"cell": {"a": 5.593, "c": 8.001}, "sites": [["Sr", "4d", 0, 0.5, 0.25], ["Rh", "2a", 0, 0, 0], ["Ta", "2b", 0, 0, 0.5], ["O", "4e", 0, 0, 0.2534], ["O", "8h", 0.2157, 0.2913, 0]], "relaxed_in": "r²SCAN", "starting_structure": "a calculated one, made by putting other elements into a structure from the Materials Project or the Crystallography Open Database and relaxing it with the learned potential PET-OMat"}, "values": {"host_band_gap_eV": 3.02, "stable_charges": [0, -1], "further_charges_may_be_stable": true, "transition_levels": [{"charges": "0/-1", "above_valence_band_eV": 0.44, "below_conduction_band_eV": 2.58, "kind": "hole localised at the defect"}], "formation_energy_with_fermi_level_at_valence_band_top_eV": {"0": 0.58, "-1": 1.02}, "formation_energy_with_fermi_level_in_mid_gap_eV": -0.49, "growth_for_these_energies": {"favours_the_defect": "most", "chemical_potentials_from_elements_at_0_K_eV": {"Ti": -8.51, "Ta": -9.35}, "in_equilibrium_with": ["solid Sr₂RhTiO₆ from Alexandria"]}, "unpaired_electrons": {"0": 1, "-1": 0}, "capture_of_a_carrier": {"charge_before": 0, "captures": "electron", "zero_phonon_line_eV": 2.58, "relaxation_energy_eV": 0.46, "mean_phonon_energy_meV": 77, "huang_rhys_factor": 6.0, "classical_barrier_to_nonradiative_capture_eV": 2.44, "emission_peak_if_radiative_eV": 2.12, "emission_width_at_300_K_eV": 0.47}}, "ground_state": {"method": "r²SCAN", "program": "our DFT code", "energy_above_hull_meV_per_atom": 0, "magnetic_order": "none"}, "notes_on_the_results": {"notes": ["Aligned by the mean electrostatic potential, HSE06's valence-band top lies 0.98 eV below r²SCAN's, and its conduction-band bottom 0.54 eV above r²SCAN's, whose gap is 1.50 eV with the supercell's settings. These values leave out spin–orbit coupling, which narrows the ground state's gap by 0.04 eV. Unless it is said below, a deep level stays put while those edges move, so its depth changes by that edge's shift.", "At the level (0/−1) the hole is localised on a single Rh (one with 6 O neighbours). Its energy is taken from the orbital that it empties, in the distorted cell with that orbital filled, since r²SCAN would spread it out, and moves with the valence-band top from r²SCAN to HSE06. It isn't known whether the defect can turn positive, since no starting structure put a second hole into the first one's distortion.", "At a charge of −1, it has 6 O at 1.96 Å, where Ta had 6 O at 1.97 Å. At a charge of 0 the defect has the localised hole. 54% of its orbital is on one Rh, with 10% on one O nearby. The Rh's 6 bonds to O, of 2.03 Å, shorten by between 0.00 and 0.08 Å.", "At a charge of 0 the defect can capture an electron from the conduction-band bottom, which frees 2.58 eV. The atoms then move, by 1.2 amu^½ Å in mass-weighted distance, and give 0.46 eV to phonons, so the emission peaks at 2.12 eV. Of that relaxation, 0.20 eV is the correction for the cell's size, mostly for the ions' polarisation beyond it. The motion and its forces are only those within the cell. By the forces that set off that motion, the phonons' mean energy is 77 meV, and so the Huang–Rhys factor is 6.0. That makes the band 0.44 eV wide at half its height in the cold, and 0.47 eV at 300 K. The two states' parabolas cross 2.4 eV up, which is the classical barrier to capture without light. Any error in HSE06's gap passes into these energies. Stiff modes rule the phonons' mean energy, so the Huang–Rhys factor is a lower bound. The electron is taken from its band's edge, though by this method it first traps itself in this crystal, by 0.18 eV, which would lower the zero-phonon line by as much. In our tests in GaN, this method's emission peaks were 0.15 to 0.9 eV too low.", "By this method a hole also traps itself in the perfect crystal, by 0.22 eV, so no more than the rest of its depth binds it to the defect.", "O₂ is taken as no richer than at 1000 K and 1 bar, and all else is at 0 K. With the Fermi level less than 2.00 eV below the conduction-band bottom its energy is below zero, so it would form until it had pushed the Fermi level back.", "Another form of this crystal is 1 meV per atom lower, so this one may be unstable to a distortion that this supercell can't hold."]}, "run_times": {"this_property": ["Our DFT code, HSE06 single point with band energies (10 atoms, 4×4×4 k-mesh, bands at 3 k-points): 24 s on 16 vCPUs (AMD EPYC).", "Our DFT code, r²SCAN single point with band energies (10 atoms, 6×6×6 k-mesh, bands at 4 k-points): 12 s on 4 vCPUs (AMD EPYC).", "Our DFT code, r²SCAN DFPT Γ-point phonons, permittivity and Born charges with their ground state (10 atoms, 5×5×5 k-mesh, further k-points of its own for the field's response): 26 s on 16 vCPUs (AMD EPYC).", "pydefect, finite-size charge corrections, 11 runs: 2 to 3 s each on 4 vCPUs (AMD EPYC), summing to 23 s.", "Its runs, timed or not, include those on the perfect crystal, and any on an element, but not those behind its hull of competing phases."]}}